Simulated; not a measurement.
{"formula": "Ag2RuF6", "space_group": "P4_2/mnm", "property": "magnetic ordering temperature, exchange couplings and magnons", "method": {"name": "r²SCAN fit to collinear orders' energies, with a classical Monte Carlo", "program": "The DFT code and UppASD 6.0.2", "known_error": "On insulators in our tests, it came within a quarter of the measured ordering temperature for 8 of 17, and was mostly too high."}, "notes": ["These values belong to the calculated collinear order, which may well not be the real one, and another order would have others.", "The couplings are from the energies of collinear orders, with the relaxed crystal held. 10 runs were made, in cells of up to 36 atoms. The k-meshes have 32 to 64 points.", "The model leaves out anisotropy, which can hold a collinear order against a small gain.", "The Curie–Weiss temperature is much rougher than an ordering temperature, and can have the wrong sign where couplings compete.", "A coupling's neighbours are the number of such pairs that an atom of its first site has, on average.", "With the same couplings, quantum spins S would have mean-field and Curie–Weiss temperatures (S + 1)/S times as large as these classical ones.", "The remaining notes are on the crystal's structure and ground state.", "r²SCAN can choose the wrong magnetic order, or give one to a crystal that really has none."], "caution": "Some of these results are doubtful; see the notes after them.", "values": {"curie_temperature_K": null, "mean_field_temperature_K": null, "curie_weiss_temperature_K": -0.003, "model_keeps_the_order": false, "magnon_bandwidth_meV": null, "mean_spins_with_what_they_induce_μB": {"Ru": 2.0}, "chief_couplings": [{"pair": "Ru–Ru", "distance_Å": 5.15, "neighbours": 4, "J_meV": 0.08}, {"pair": "Ru–Ru", "distance_Å": 6.42, "neighbours": 8, "J_meV": 0.0}, {"pair": "Ru–Ru", "distance_Å": 7.29, "neighbours": 2, "J_meV": -0.14}]}, "structure": {"cell": {"a": 5.153, "c": 10.57}, "sites": [["Ag", "4e", 0, 0, 0.3356], ["Ru", "2a", 0, 0, 0], ["F", "4f", 0.2596, 0.2596, 0], ["F", "8j", 0.3202, 0.3202, 0.3627]], "relaxed_in": "r²SCAN", "starting_structure": "a calculated one from the Open Quantum Materials Database"}, "ground_state": {"method": "r²SCAN", "program": "dft", "energy_above_hull_meV_per_atom": 0, "magnetic_order": "ferromagnetic", "kind_of_order_is_decided_in_this_method": false}, "notes_on_the_results": {"notes": ["They are fitted to E = −Σ J e·e over pairs of unit vectors, so a positive J favours parallel spins. There are 3 couplings, out to 7.3 Å, which take in those of longer bonds. The fit has no separate term for one bond within that reach, at 7.29 Å, so its coupling is either missing or taken in by others. The fit misses the energies by 0.00 meV per spin, where those energies span 0.44 meV per spin. One of the orders lies 0.15 meV per spin below the calculated order.", "All of one atom's couplings add up to: Ru 0.00 meV.", "Cooled in UppASD, the model ends in a spiral or canted state, 0.16 meV per spin below this order. In that state the Ru–Ru pairs at 5.15 Å that are parallel in this order have a mean cosine of +0.26, and the Ru–Ru pairs at 7.29 Å that are parallel in this order have a mean cosine of −0.86.", "In a classical Monte Carlo (UppASD) the cooled state orders at 0.34 K, against 1.3 K in mean field. Since that state isn't the collinear order that was calculated, neither of its temperatures is given as a value. In one direction its order has next to no stiffness, since its layers or chains are hardly coupled or since couplings cancel, and a lone layer or chain of such spins never quite orders. So the Monte Carlo's figure is only an estimate: the temperature at which the order spreads across the finite sample that was simulated, or across one of its layers. Whether and where the real crystal orders would depend on its anisotropy and on quantum fluctuations, which are left out.", "The remaining notes are on the crystal's structure and ground state.", "The magnetic order is undecided, since the lowest states are too close to rank with confidence.", "The gap depends on the order: in r²SCAN and on the same k-points, another state, with opposed spins and no net moment, has a gap that is 0.09 eV wider.", "Without a U, the gap in r²SCAN of a compound with moments on an open d shell can be several times too narrow.", "The ground state leaves out spin–orbit coupling, which is strong on Ru, and can change or remove the moments, and with them the order and any gap."]}, "run_times": {"this_property": ["r²SCAN single point, 2 runs (18 atoms, 64 k-points, spin-polarised): 19 to 22 s each on 4 vCPUs (AMD EPYC).", "r²SCAN single point, 8 runs (36 atoms, spin-polarised): from 11 s to 37 s (both of those: 32 k-points) on 16 vCPUs (AMD EPYC), summing to 2.8 min.", "UppASD, classical Heisenberg Monte Carlo temperature scan with the model's ground state (2 spins and 14 couplings per cell, supercells of some thousands of spins): 48 s on 16 vCPUs (AMD EPYC).", "Together these used 60 vCPU-minutes."]}}